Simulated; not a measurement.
{"formula": "LiMnH3", "space_group": "Pmmn", "property": "orbital make-up of the electronic states", "method": {"name": "r²SCAN, with Löwdin's projections of the states", "program": "our DFT code", "known_error": "In our tests on 61 crystals, our DFT code and VASP agreed within 0.05 eV on a centre and 1 point on a share nine times in ten, but another choice of orbitals often changes a share by 10 to 60% of itself, and typically moves a centre by 0.1 eV, or by 0.3 for an early metal's d and 0.7 for a metal's p."}, "notes": ["Our DFT code projects the states on free atoms' orbitals, made orthogonal by Löwdin's method, and our own script averages over energy, so counts and shares are approximate.", "A shell's centre is the mean energy of the middle 80% of its filled states, over all its element's atoms, and its marks are the means around their 10% and 90% points. Its count includes its share of the bonds, so a formally empty shell has one too.", "Energies are from the Fermi level, and states are counted down to −12 eV. A shell may have gaps between its marks, so its centre is a mean and needn't be a level. Weight in a distant band can pull a mark far out, and the centre too.", "Densities of states are of both spins, and are converged to about 5%, except beside narrow peaks and in dips. Those at the Fermi level are averaged over about 0.1 eV, so beside a steep edge they take in its tail.", "The rest of the states lies in shells that aren't named, such as most elements' outer s, or in no orbital, as between the atoms. Most metals' empty p shells aren't projected on, so their neighbours' counts and shares take in part of that weight.", "The remaining notes are on the crystal's structure and ground state.", "r²SCAN can give a metal moments that are too large, or that the real one lacks, and can choose the wrong order."], "caution": "The crystal's structure or ground state is in some doubt; see the notes after the results.", "structure": {"origin_choice": 2, "cell": {"a": 2.867, "b": 4.479, "c": 5.527}, "sites": [["Li", "2a", 0.25, 0.25, 0.1096], ["Mn", "2b", 0.25, 0.75, 0.4094], ["H", "2b", 0.25, 0.75, 0.0966], ["H", "4e", 0.25, 0.0133, 0.6468]], "relaxed_in": "r²SCAN", "starting_structure": "a calculated one from the Alexandria database"}, "values": {"filled_shells": {"Mn 3d": {"electrons_per_atom": 5.8, "centre_eV": -3.19, "lower_mark_eV": -6.2, "upper_mark_eV": -1.2}, "H 1s": {"electrons_per_atom": 1.3, "centre_eV": -6.26, "lower_mark_eV": -9.0, "upper_mark_eV": -3.8}}, "states_at_the_fermi_level_per_eV_per_atom": 0.15, "mean_states_per_eV_per_atom_in_ranges_from_the_fermi_level": {"−1.5 to 0 eV": 0.13, "−0.3 to 0 eV": 0.13, "0 to 0.3 eV": 0.14, "0 to 1.5 eV": 0.33}, "shares_at_the_fermi_level_percent": {"Mn 3d": 86, "H 1s": 5, "the rest": 8}, "states_at_the_fermi_level_per_eV_per_atom_of_its_element": {"Mn 3d": 0.67, "H 1s": 0.014}}, "ground_state": {"method": "r²SCAN", "program": "our DFT code", "energy_above_hull_meV_per_atom": 0, "magnetic_order": "ferromagnetic", "kind_of_order_is_decided_in_this_method": false}, "notes_on_the_results": {"notes": ["Within 1.5 eV of the Fermi level the density of states, per eV and atom and averaged over about 0.1 eV, is highest (0.55) at +1.30 eV. Within 1.5 eV of the Fermi level it is lowest (0.079) at −0.35 eV.", "The remaining notes are on the crystal's structure and ground state.", "The magnetic order is undecided, since the lowest states are too close to rank with confidence."]}, "run_times": {"this_property": ["Our DFT code, r²SCAN single point with density of states (10 atoms, 672 k-points, 4,140-point k-mesh for the density of states, spin-polarised): 34 s on 16 vCPUs (Intel Xeon)."]}}